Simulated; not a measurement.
{"formula": "In2S3", "space_group": "I4_1/amd", "property": "point defect", "of": {"defect": "In vacancy", "site": ["In", "8e", 0, 0.25, 0.2045]}, "method": {"name": "HSE06 supercell at one k-point, with the atoms held where r²SCAN left them after a search in PBEsol, and corrected for its size", "program": "VASP 6.6.1, with our DFT code for the band gap and the permittivities, and pydefect 0.10.1 for the correction", "known_error": "This sort of defect wasn't checked systematically, but donors' levels deeper than 0.1 eV were 0.3 eV from measured ones on average, and anion vacancies' 0.5 eV."}, "notes": ["At a charge of −1 or above, the vacancy's holes can bond the anions around it in many ways. So further starting structures brought those anions together, or moved one towards the empty site. The most promising new structures, if any, were also relaxed in r²SCAN, and count where it finds them clearly lower. A still lower one isn't ruled out.", "Only the nearest neighbours are listed, so longer bonds may be left out.", "The remaining notes are on the crystal's structure and ground state.", "The gap in r²SCAN is typically 20 to 30% too narrow, by our tests."], "values": {"host_band_gap_eV": 1.87, "stable_charges": [3, 1, -3], "transition_levels": [{"charges": "+3/+1", "above_valence_band_eV": 0.92, "below_conduction_band_eV": 0.95}, {"charges": "+1/-3", "above_valence_band_eV": 1.24, "below_conduction_band_eV": 0.63}]}, "structure": {"origin_choice": 2, "cell": {"a": 7.678, "c": 32.653}, "sites": [["In", "8c", 0, 0, 0], ["In", "8e", 0, 0.25, 0.2045], ["In", "16h", 0, 0.018, 0.6679], ["S", "16h", 0, 0.0066, 0.7493], ["S", "16h", 0, 0.0118, 0.0778], ["S", "16h", 0, 0.0217, 0.4129]], "relaxed_in": "r²SCAN", "starting_structure": "a measured one from the Crystallography Open Database"}, "ground_state": {"method": "r²SCAN", "program": "our DFT code", "energy_above_hull_meV_per_atom": 0, "magnetic_order": "none"}, "notes_on_the_results": {"notes": ["Charges from +3 to −3 were calculated, in a supercell of 80 atoms whose images lie 10.9 Å apart. There, at one mean-value k-point, away from Γ, VASP relaxed 39 defect structures with PBEsol, and then, with r²SCAN, the best at each charge that the defect held. A relaxation stops, often at its first step in the second functional, once it is predicted to gain under 4 meV more in the first or 8 meV in the second, and that gain is counted. One that runs out of steps may have up to 50 meV left. The size correction (after Kumagai and Oba) uses a static permittivity of 12.2 to 12.8 by axis. Of three sites it is on the one that is lowest at a charge of −3, by 1.51 and 1.51 eV in PBEsol. Its other charges were started only there, and on another site its levels may differ.", "VASP then ran HSE06 on seven of the defect's structures and on the perfect cell, with the atoms held. Those are the states that were stable in r²SCAN or might become so, and the hybrid hasn't tested any other charge. The valence-band top is the perfect cell's highest level, moved by r²SCAN's step from its k-point to the true top, and the gap of 1.9 eV is HSE06's by our DFT code.", "As the Fermi level rises through the gap, the defect's charge goes from +3 to +1, then −3. (+3/+1) lies 0.92 eV above the valence-band top and 0.95 eV below the conduction-band bottom. It takes more than one electron at once (negative U), and there the charge +2 lies 0.39 eV higher. (+1/−3) lies 1.24 eV above the valence-band top and 0.63 eV below the conduction-band bottom. It takes more than one electron at once (negative U), and there the charge 0 lies 0.23 eV higher, −1 lies 0.32 eV higher and −2 lies 0.63 eV higher.", "Counting from the valence-band top, the study from r²SCAN's energies, in the same gap, has (+3/+1) at 0.81 eV; (+1/−3) at 1.15 eV.", "At a charge of −3, its 4 nearest S (at first 2.49 Å away) move by under 0.05 Å on average. At a charge of +1, one S atom nearby moves 2.4 Å, into the empty site, and then has 2 S at 2.07 Å. At a charge of +3, one S atom nearby moves 2.2 Å, into the empty site, and then has 2 S at 2.00 to 2.08 Å, while one other S atom moves 2.1 Å towards the site, and 4 atoms have between them formed 3 S–S bonds of 2.00 to 2.08 Å."]}, "run_times": {"this_property": ["Our DFT code, r²SCAN single point (40 atoms, 9 k-points): 25 s on 4 vCPUs (Intel Xeon Platinum 8259CL).", "Our DFT code, HSE06 single point with band energies (40 atoms, 9 k-points, bands at 1 k-point): 75 s on 32 vCPUs (AMD EPYC).", "Our DFT code, r²SCAN single point with band energies (40 atoms, 25 k-points, bands at 4 k-points): 55 s on 4 vCPUs (Intel Xeon Platinum 8259CL).", "Our DFT code, r²SCAN DFPT Γ-point phonons, permittivity and Born charges with their ground state (40 atoms, 25 k-points, further k-points of its own for the field's response): 10 s on one H100 GPU.", "pydefect, finite-size charge corrections, 49 runs: 1 to 4 s each on 4 vCPUs, summing to 2.1 min.", "Its runs, timed or not, include those on the perfect crystal, and the semilocal search for the defect's structures."]}}